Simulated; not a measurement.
{"formula": "MgVF5", "space_group": "C2/c", "property": "phonon spectrum", "method": {"name": "harmonic phonons by finite displacements in r²SCAN+U", "program": "Our DFT code for the forces and phonopy 4.13 for the interpolation, with our own scripts for the force constants and sums", "known_error": "In our tests of r²SCAN, 11 of 136 crystals with a measured structure had an imaginary mode, and in 7 crystals whose lowest mode was at 20i to 73i cm⁻¹, VASP's lay within 9 cm⁻¹ of it."}, "notes": ["The force constants are from frozen waves at 6 distinct wavevectors, on a superlattice that is at least 10 Å across.", "The LO–TO splitting is from Born charges and ε∞ found by perturbation theory in our DFT code with PBEsol+U, on the crystal as relaxed in PBEsol+U, with a U of 2.4 eV on V, so the longitudinal modes and the highest frequency are less sure than the rest.", "The optical frequencies at Γ are without the shift of the longitudinal modes.", "The zone's boundary is listed only where a wave doubles the cell.", "The dispersion's lines are in the reciprocal axes of the conventional cell, and run from Γ up to the wave that doubles the primitive cell. A point with * is interpolated, which is least sure for the lowest branches, and can make a real mode imaginary. At ζ = 0 the longitudinal modes have their shift for that direction. A mode with * that lies below the lowest calculated one may be the interpolation's own error.", "A negative frequency is an imaginary one.", "Wavevectors q are in the reciprocal axes of the conventional cell.", "The remaining notes are on the crystal's structure and ground state.", "In our tests on five chlorides and bromides, the gap in r²SCAN with a U was up to 1.5 eV too narrow. We have tested no fluoride, whose gap may be several eV too narrow.", "r²SCAN+U can choose the wrong magnetic order, or give one to a crystal that really has none."], "caution": "Some of these results are doubtful; see the notes after them.", "values": {"has_imaginary_modes": true, "most_imaginary_frequency_cm-1": -73, "most_imaginary_at": "q = (1/2, 1/2, 0)", "highest_frequency_cm-1": 741, "optical_frequencies_at_gamma_cm-1": [29, 57, 78, 96, 109, 134, 151, 160, 178, 183, 199, 221, 226, 238, 240, 243, 250, 275, 276, 293, 295, 319, 321, 343, 350, 356, 357, 440, 459, 496, 497, 499, 523, 525, 532, 585, 610, 621, 645], "highest_longitudinal_frequency_at_gamma_cm-1": 741, "frequencies_at_zone_boundary_cm-1": {"q = (1/2, 1/2, 0)": [-73, 44, 97, 111, 122, 122, 133, 143, 151, 166, 176, 180, 183, 192, 205, 211, 220, 223, 233, 240, 248, 262, 267, 280, 317, 318, 359, 371, 393, 393, 444, 448, 470, 501, 506, 540, 542, 573, 584, 614, 664, 682], "q = (1, 0, 0)": [-46, 58, 91, 92, 119, 120, 124, 126, 151, 153, 170, 170, 192, 212, 216, 222, 226, 230, 235, 239, 251, 257, 286, 287, 309, 323, 341, 359, 364, 365, 466, 493, 497, 498, 527, 537, 539, 569, 599, 604, 620, 641], "q = (0, 0, 1/2)": [49, 49, 85, 85, 96, 96, 115, 115, 124, 124, 150, 150, 183, 183, 224, 224, 243, 243, 252, 252, 284, 284, 300, 300, 318, 318, 350, 350, 390, 390, 418, 418, 504, 504, 523, 523, 535, 535, 620, 620, 653, 653], "q = (1, 0, 1/2)": [59, 59, 102, 102, 119, 119, 144, 144, 158, 158, 184, 184, 196, 196, 212, 212, 221, 221, 237, 237, 251, 251, 256, 256, 319, 319, 354, 354, 411, 411, 437, 437, 501, 501, 526, 526, 552, 552, 607, 607, 644, 644], "q = (1/2, 1/2, 1/2)": [64, 74, 80, 106, 114, 115, 130, 138, 142, 156, 168, 171, 175, 185, 213, 215, 222, 237, 248, 252, 266, 267, 270, 284, 309, 315, 348, 354, 406, 410, 414, 425, 480, 489, 521, 531, 561, 566, 622, 630, 648, 650]}, "dispersion_cm-1": {"(ζ, 0, 0)": {"ζ = 0": [0, 0, 0, 30, 57, 78, 96, 109, 134, 155, 160, 178, 183, 199, 221, 226, 238, 240, 244, 250, 276, 293, 295, 307, 319, 323, 343, 350, 356, 357, 443, 459, 497, 497, 499, 523, 527, 532, 610, 621, 645, 741], "ζ = 1/2*": [-34, 56, 61, 70, 91, 108, 110, 119, 147, 168, 169, 174, 187, 194, 197, 218, 225, 229, 244, 256, 268, 276, 288, 296, 307, 320, 347, 357, 363, 385, 451, 462, 497, 498, 521, 525, 526, 555, 588, 622, 631, 704], "ζ = 1": [-46, 58, 91, 92, 119, 120, 124, 126, 151, 153, 170, 170, 192, 212, 216, 222, 226, 230, 235, 239, 251, 257, 286, 287, 309, 323, 341, 359, 364, 365, 466, 493, 497, 498, 527, 537, 539, 569, 599, 604, 620, 641]}, "(0, ζ, 0)": {"ζ = 0": [0, 0, 0, 29, 57, 78, 96, 109, 135, 151, 160, 183, 184, 214, 226, 238, 240, 243, 250, 254, 275, 276, 293, 295, 321, 323, 343, 350, 356, 395, 440, 459, 496, 497, 499, 525, 532, 584, 585, 621, 645, 682], "ζ = 1/2*": [-75, 89, 99, 105, 109, 122, 134, 145, 149, 158, 163, 166, 183, 189, 206, 222, 223, 243, 245, 248, 256, 264, 274, 277, 283, 320, 346, 362, 381, 391, 447, 470, 475, 504, 506, 526, 571, 580, 592, 632, 637, 655], "ζ = 1": [-46, 58, 91, 92, 119, 120, 124, 126, 151, 153, 170, 170, 192, 212, 216, 222, 226, 230, 235, 239, 251, 257, 286, 287, 309, 323, 341, 359, 364, 365, 466, 493, 497, 498, 527, 537, 539, 569, 599, 604, 620, 641]}, "(0, 0, ζ)": {"ζ = 0": [0, 0, 0, 57, 73, 78, 96, 109, 134, 155, 160, 178, 199, 199, 221, 226, 238, 240, 250, 252, 276, 282, 293, 295, 319, 343, 350, 355, 356, 357, 442, 459, 497, 499, 522, 523, 532, 540, 610, 621, 645, 659], "ζ = 5/24*": [-20, 46, 63, 65, 75, 83, 104, 106, 134, 137, 167, 175, 180, 198, 212, 225, 244, 244, 252, 265, 270, 278, 294, 301, 314, 340, 348, 355, 364, 368, 434, 447, 501, 501, 522, 523, 532, 539, 613, 622, 647, 658], "ζ = 1/4*": [-19, 54, 68, 70, 79, 84, 105, 107, 132, 134, 164, 173, 178, 196, 212, 225, 244, 245, 251, 267, 269, 280, 293, 303, 312, 338, 348, 354, 368, 372, 431, 443, 502, 502, 522, 523, 532, 538, 614, 622, 648, 658], "ζ = 1/2": [49, 49, 85, 85, 96, 96, 115, 115, 124, 124, 150, 150, 183, 183, 224, 224, 243, 243, 252, 252, 284, 284, 300, 300, 318, 318, 350, 350, 390, 390, 418, 418, 504, 504, 523, 523, 535, 535, 620, 620, 653, 653]}}, "density_of_states": {"bin_width_cm-1": 40, "percent_of_modes": [1, 4, 8, 10, 9, 10, 11, 6, 5, 5, 3, 3, 6, 6, 3, 5, 3, 0, 0], "percent_imaginary": 0.8}, "mean_frequency_cm-1": null, "zero_point_energy_meV_per_atom": null, "vibrational_entropy_J_per_K_mol_atoms": null, "isochoric_heat_capacity_J_per_K_mol_atoms": null}, "structure": {"cell": {"a": 8.49, "b": 6.101, "c": 7.415, "beta": 116.45}, "sites": [["Mg", "4e", 0, 0.4689, 0.25], ["V", "4a", 0, 0, 0], ["F", "4e", 0, 0.1285, 0.25], ["F", "8f", 0.021, 0.3039, 0.9511], ["F", "8f", 0.2474, 0.035, 0.6355]], "relaxed_in": "r²SCAN+U (U = 1 eV on V)", "starting_structure": "a calculated one from the Materials Project"}, "ground_state": {"method": "r²SCAN+U", "program": "our DFT code", "energy_above_hull_meV_per_atom": 36, "magnetic_order": "antiferromagnetic"}, "notes_on_the_results": {"notes": ["There are imaginary modes at 2 of the 6 wavevectors that were calculated. The lowest calculated mode is 73i cm⁻¹ at q = (1/2, 1/2, 0). It has 50% of its kinetic energy on F, 26% on Mg and 23% on V, and moves the atoms mostly along c. So the crystal would distort at 0 K, unless zero-point motion prevents it. Heat can make such a structure stable, which harmonic phonons can't show.", "The sums over the modes don't count as values, since they need every mode to be real. With every imaginary mode, which is 0.8% of all, taken as a real one of the same size, the sums over the zone give a mean frequency of 308 cm⁻¹, a zero-point energy of 57.2 meV per atom, and at 298 K an entropy of 22.7 and a heat capacity of 20.2 J/(K·mol of atoms).", "The forces are those of its calculated antiferromagnetic order at 0 K."]}, "run_times": {"this_property": ["Our DFT code, r²SCAN+U single point, 108 runs (spin-polarised): from 27 s (14 atoms, 144 k-points) to 2.0 min (28 atoms, 72 k-points) on 16 vCPUs (Intel Xeon), summing to 2.1 h.", "Our DFT code, PBEsol+U single point, 5 runs (14 atoms, spin-polarised): from 7 s (60 k-points) to 42 s (245 k-points) on 4 vCPUs, summing to 90 s.", "Our DFT code, PBEsol+U search for the lowest filling of the orbitals, 2 runs (14 atoms, 16 k-points, spin-polarised, light settings): 4 to 56 s each on 4 vCPUs.", "Our DFT code, PBEsol+U relaxation (14 atoms, 60 k-points, spin-polarised, 5 steps): 37 s on 4 vCPUs (Intel Xeon Platinum 8488C).", "Our DFT code, PBEsol+U single point with band energies (14 atoms, 245 k-points, bands at 196 k-points, spin-polarised): 3 s on one H100 GPU.", "Our DFT code, PBEsol+U single point with band energies (14 atoms, 245 k-points, bands at 48 k-points, spin-polarised): 52 s on 4 vCPUs (Intel Xeon 6975P-C).", "Our DFT code, PBEsol+U DFPT permittivity and Born charges with their ground state (14 atoms, 100 k-points, further k-points of its own for the field's response, spin-polarised): 37 s on 16 vCPUs (AMD EPYC).", "phonopy, phonon spectrum and thermal properties from given force constants (14 atoms): 7 s on 4 vCPUs (AMD EPYC).", "phonopy, phonon density of states from given force constants (14 atoms): 5 s on 4 vCPUs (AMD EPYC).", "phonopy, phonon dispersion from given force constants (14 atoms): 2 s on 4 vCPUs (AMD EPYC).", "Together these used 34 vCPU-hours and 3 s of an H100."]}}